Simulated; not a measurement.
{"formula": "CrAu3", "space_group": "Pmmn", "property": "plasma frequency and Fermi velocity", "method": {"name": "r²SCAN", "program": "The DFT code and BoltzTraP2 26.3.1", "known_error": "In our tests on 28 metals, its plasma frequencies missed the measured ones by 13% in the median and were mostly too high, most of all in the magnets Fe and FeSn, at 1.7 and 2.6 times the measured."}, "notes": ["BoltzTraP2 interpolated the bands from 4163 irreducible k-points. The sums over the Fermi surface are at 300 K, without spin–orbit coupling, averaged over magnetic domains. The plasma frequency is Drude's, unscreened. All electrons are taken to have one mean free path λ, which isn't calculated. Correlations that make electrons heavier are left out.", "These are the figures of the magnetic order that is given, and can change much with that order.", "The remaining notes are on the crystal's structure and ground state.", "r²SCAN puts the magnetic metals Cr, Fe and Co too low in energy beside many of their compounds, so one that has been made can seem unstable, most of all where that element is among its competing phases.", "r²SCAN can give a metal moments that are too large, or that the real one lacks, and can choose the wrong order."], "caution": "The crystal's structure or ground state is in some doubt; see the notes after the results.", "structure": {"origin_choice": 2, "cell": {"a": 4.799, "b": 5.731, "c": 4.95}, "sites": [["Cr", "2a", 0.25, 0.25, 0.1674], ["Au", "2b", 0.25, 0.75, 0.1609], ["Au", "4e", 0.25, 0.4995, 0.6687]], "relaxed_in": "r²SCAN", "starting_structure": "a calculated one from the Alexandria database"}, "values": {"plasma_frequency_eV": 3.64, "rms_fermi_velocity_1e5_m_per_s": 5.69, "resistivity_times_mean_free_path_1e-16_ohm_m2": 22.6, "lowest_plasma_frequency_eV": 3.37, "highest_plasma_frequency_eV": 3.94, "resistivity_times_mean_free_path_along_best_axis_1e-16_ohm_m2": 19.5, "resistivity_times_mean_free_path_along_worst_axis_1e-16_ohm_m2": 26.1}, "ground_state": {"method": "r²SCAN", "program": "dft", "energy_above_hull_meV_per_atom": 6, "magnetic_order": "antiferromagnetic"}, "notes_on_the_results": {"notes": ["The plasma frequency is 3.94 eV along a, 3.60 along c and 3.37 along b, with a root mean square of 3.64. On their own k-mesh, these sums have 0.27 states per eV and atom at the Fermi level.", "The resistivity times λ is 19.5 × 10⁻¹⁶ Ω m² along a, 23.1 along c and 26.1 along b, with a harmonic mean of 22.6.", "The remaining notes are on the crystal's structure and ground state.", "In its magnetic order, a distortion shifts atoms by up to 0.01 Å, which is averaged out in the structure that is given."]}, "run_times": {"this_property": ["r²SCAN single point with band energies, 23 runs (16 atoms, 336 k-points, spin-polarised): from 63 s (bands at 87 k-points) to 3.1 min (bands at 379 k-points) on 16 vCPUs (Intel Xeon), summing to 47 min.", "BoltzTraP2, band interpolation and Boltzmann transport, 4 runs (16 atoms): from 5 s (14 bands, 87 irreducible k-points) to 19 s (16 bands, 1,556 irreducible k-points) on 4 vCPUs (Intel Xeon), summing to 43 s.", "BoltzTraP2, band interpolation and Boltzmann transport (16 atoms, 16 bands, 4,163 irreducible k-points): 47 s on 32 vCPUs (AMD EPYC).", "Together these used 13 vCPU-hours."]}}